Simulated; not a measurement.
{"formula": "Ag2ZnSnTe4", "space_group": "I-42m", "property": "shifts of the vibrations at Γ with pressure", "method": {"name": "harmonic modes at Γ, from force constants by displacements in r²SCAN+rVV10, in cells with 2% less and more volume, with the shape and atoms relaxed", "program": "The DFT code, with our own scripts for the modes and their slopes", "known_error": "In our only test on a metal, Sb, the slope was nearly twice the measured one, while in 14 insulators without moments, half of 62 measured slopes, all under 10 cm⁻¹ per GPa, were met within 0.4."}, "notes": ["A Grüneisen parameter is −d ln ν/d ln V, and a slope is that times the frequency over the bulk modulus, both at zero pressure and 0 K.", "Under 50 cm⁻¹ neither a Grüneisen parameter nor a slope counts as a value, since a small error in the forces can change them much.", "In our tests, two codes' Grüneisen parameters differed by up to 0.15 for lines above 170 cm⁻¹, and mostly by up to 0.4 for those from 90 to 150, and none under 90 was compared. For a line near 90 cm⁻¹ that pressure softens fast, they were −5.9 and −4.4.", "In our tests on 20 non-magnetic metals in r²SCAN, 1.5 times the k-points along each axis changed the highest line's Grüneisen parameter by 3% or less in 18, and by 10 and 14% in the other two.", "The k-points can move a metal's low modes far: in our tests a denser mesh raised one by half in one metal, and made a large imaginary one real in another.", "The values leave out spin–orbit coupling.", "The remaining notes are on the crystal's structure and ground state.", "r²SCAN+rVV10 puts Cu's and Ag's filled d levels too high, so such a compound's gap is typically 0.6 to 1.1 eV too narrow, and can close."], "caution": "Some of these results are doubtful; see the notes after them.", "values": {"highest_mode_slope_cm-1_per_GPa": 5.2, "highest_mode_gruneisen_parameter": 1.26, "least_gruneisen_parameter_of_modes_from_50_cm-1": -0.8, "modes": [{"frequency_cm-1": 30, "symmetry": "E", "allowed_in": "Raman and infrared", "gruneisen_parameter": null, "slope_cm-1_per_GPa": null, "kinetic_energy_and_motion": "Te 44%, Ag 33%"}, {"frequency_cm-1": 34, "symmetry": "B1", "allowed_in": "Raman", "gruneisen_parameter": null, "slope_cm-1_per_GPa": null, "kinetic_energy_and_motion": "Ag 66%, Te 34%"}, {"frequency_cm-1": 54, "symmetry": "E", "allowed_in": "Raman and infrared", "gruneisen_parameter": -0.7, "slope_cm-1_per_GPa": -0.8, "kinetic_energy_and_motion": "Ag 48%, Te 37%"}, {"frequency_cm-1": 59, "symmetry": "B2", "allowed_in": "Raman and infrared", "gruneisen_parameter": -0.8, "slope_cm-1_per_GPa": -1.0, "kinetic_energy_and_motion": "Te 49%, Sn 27%, Zn 24%"}, {"frequency_cm-1": 115, "symmetry": "B2", "allowed_in": "Raman and infrared", "gruneisen_parameter": 2.4, "slope_cm-1_per_GPa": 5.8, "kinetic_energy_and_motion": "Ag 76%, Te 17%; stretches Ag–Te"}, {"frequency_cm-1": 118, "symmetry": "E", "allowed_in": "Raman and infrared", "gruneisen_parameter": 1.8, "slope_cm-1_per_GPa": 4.6, "kinetic_energy_and_motion": "Ag 49%, Te 24%, Zn 19%; stretches Ag–Te"}, {"frequency_cm-1": 122, "symmetry": "A2", "allowed_in": "neither Raman nor infrared", "gruneisen_parameter": 1.7, "slope_cm-1_per_GPa": 4.5, "kinetic_energy_and_motion": "Te 100%; stretches Ag–Te"}, {"frequency_cm-1": 125, "symmetry": "A1", "allowed_in": "Raman", "gruneisen_parameter": 1.5, "slope_cm-1_per_GPa": 4.0, "kinetic_energy_and_motion": "Te 100%"}, {"frequency_cm-1": 134, "symmetry": "E", "allowed_in": "Raman and infrared", "gruneisen_parameter": 2.2, "slope_cm-1_per_GPa": 6.3, "kinetic_energy_and_motion": "Te 54%, Ag 44%; stretches Ag–Te"}, {"frequency_cm-1": 136, "symmetry": "A1", "allowed_in": "Raman", "gruneisen_parameter": 1.5, "slope_cm-1_per_GPa": 4.4, "kinetic_energy_and_motion": "Te 100%"}, {"frequency_cm-1": 158, "symmetry": "E", "allowed_in": "Raman and infrared", "gruneisen_parameter": 2.4, "slope_cm-1_per_GPa": 8.2, "kinetic_energy_and_motion": "Zn 53%, Te 43%; stretches Zn–Te"}, {"frequency_cm-1": 158, "symmetry": "B1", "allowed_in": "Raman", "gruneisen_parameter": 2.0, "slope_cm-1_per_GPa": 7.0, "kinetic_energy_and_motion": "Te 66%, Ag 34%; stretches Ag–Te"}, {"frequency_cm-1": 171, "symmetry": "B2", "allowed_in": "Raman and infrared", "gruneisen_parameter": 2.13, "slope_cm-1_per_GPa": 7.8, "kinetic_energy_and_motion": "Te 51%, Zn 29%, Sn 20%; stretches Zn–Te"}, {"frequency_cm-1": 173, "symmetry": "E", "allowed_in": "Raman and infrared", "gruneisen_parameter": 1.37, "slope_cm-1_per_GPa": 5.1, "kinetic_energy_and_motion": "Sn 56%, Te 41%"}, {"frequency_cm-1": 191, "symmetry": "B2", "allowed_in": "Raman and infrared", "gruneisen_parameter": 1.26, "slope_cm-1_per_GPa": 5.2, "kinetic_energy_and_motion": "Sn 37%, Zn 35%, Te 28%; stretches Zn–Te"}], "bulk_modulus_GPa": 47, "percent_change_of_axes_for_1_percent_of_volume": {"a": 0.36, "c": 0.28}}, "structure": {"cell": {"a": 6.231, "c": 13.017}, "sites": [["Ag", "4d", 0, 0.5, 0.25], ["Zn", "2a", 0, 0, 0], ["Sn", "2b", 0, 0, 0.5], ["Te", "8i", 0.2593, 0.2593, 0.3765]], "relaxed_in": "r²SCAN+rVV10", "starting_structure": "a guess, made by putting other elements into a structure that a learned potential had relaxed, and scaling its cell"}, "ground_state": {"method": "r²SCAN+rVV10", "program": "dft", "energy_above_hull_meV_per_atom": 37, "magnetic_order": "none"}, "notes_on_the_results": {"notes": ["If it's really a metal, free electrons largely hide the infrared lines.", "A separate calculation of its harmonic spectrum, by frozen waves, found no imaginary mode at its own wavevectors."]}, "run_times": {"this_property": ["r²SCAN+rVV10 relaxation in a fixed cell, 5 runs (8 atoms, 392 k-points): from 10 s (1 step) to 30 s (3 steps) on 16 vCPUs (Intel Xeon), summing to 1.8 min.", "r²SCAN+rVV10 finite-difference Γ-point phonons with their ground state, 3 runs (8 atoms, 392 k-points): 8.6 to 17 min each on 16 vCPUs (Intel Xeon), summing to 35 min.", "Together these used 9.8 vCPU-hours."]}}